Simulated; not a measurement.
{"formula": "NbHPo2", "space_group": "R3m", "property": "relaxed structure and formation energy", "method": {"name": "r²SCAN+rVV10", "program": "our DFT code", "known_error": "On layered crystals in our tests, it missed measured formation enthalpies by 0.08 eV per atom and volumes by 1.9% on average."}, "notes": ["A learned potential took the relaxation's first steps, and DFT finished it. No distortion of lower symmetry was looked for, except any that an order of spins or orbitals brings, so the crystal may be unstable against one.", "The values with spin–orbit coupling rest on a further run, with no atom moved. All the others leave it out. In our tests on six compounds, our DFT code and VASP differed by 0.01 eV per atom on average in the coupling's effect on the formation energy.", "The hull is built from a list of measured and predicted phases of these elements, in the same method. Most of those were relaxed by a learned potential and then loosely by DFT, which in a few left the potential's cell as it was.", "In our tests the cohesive energies of 22 transition metals missed by 0.4 eV per atom on average, and a compound carries its elements' errors in proportion.", "Without spin–orbit coupling, which lowers free atoms of Tl, Pb, Bi and Po, the cohesive energy is too high.", "The density takes Po's mass number as 209.", "The formation energy leaves out zero-point energy, which matters with so much hydrogen.", "A label such as Po1 counts that element's sites, in the structure's order.", "Our list of phases has no other structure of this formula, so none was compared.", "Nearly all the compounds of Po from which the hull is built are copies of like elements' compounds, so a missing competing phase is likelier than usual.", "Polonium has no stable isotope, so this crystal is radioactive.", "Without spin–orbit coupling, the gap in r²SCAN+rVV10 of a compound of Pb, Bi or Po can be far wider than the real one, as it is in PbTe and Bi₂Te₃.", "With spin–orbit coupling a gap in r²SCAN+rVV10 is usually too narrow, so it needn't be nearer the real one than the gap without."], "values": {"formation_energy_eV_per_atom": -0.339, "energy_above_hull_meV_per_atom": 0, "cohesive_energy_eV_per_atom": 3.84, "band_gap_eV": 0.75, "gap_is_direct": false, "least_direct_gap_eV": 1.33, "density_g_per_cm3": 9.65, "volume_Å3_per_atom": 22.01, "magnetic_order": "none", "formation_energy_with_spin_orbit_eV_per_atom": -0.263, "band_gap_with_spin_orbit_eV": 0.58, "least_direct_gap_with_spin_orbit_eV": 0.9, "dimensions_of_bonding": 2, "is_polar": true, "nearest_neighbours_Å": {"Nb–H": 2.12, "H–Po": 2.92, "Nb–Po": 2.92}, "neighbours": {"Nb": "3 H at 2.12 Å and 6 Po at 2.92 Å [NbH₃ trigonal plane]", "H": "3 Nb at 2.12 Å and 6 Po (3 at 2.92 and 3 at 2.93 Å) [HNb₃ trigonal plane]", "Po1": "3 H at 2.92 Å, 3 Nb at 2.92 Å and 6 Po at 3.67 Å", "Po2": "3 Nb at 2.92 Å and 6 Po at 3.67 Å"}, "shortest_distances_of_other_pairs_Å": {"Nb–Nb": 3.67}, "lowest_mixture_of_other_formulas": [{"formula": "NbPo4", "space_group": "P4/mcc", "share_of_atoms": 0.625, "formation_energy_eV_per_atom": -0.184, "structure_is_by_analogy": true}, {"formula": "NbH2", "space_group": "Fm-3m", "share_of_atoms": 0.375, "formation_energy_eV_per_atom": -0.29, "structure_is_from": "the Materials Project"}], "energy_above_that_mixture_meV_per_atom": -115}, "structure": {"cell": {"a": 3.67, "c": 22.648}, "sites": [["Nb", "3a", 0, 0, 0], ["H", "3a", 0, 0, 0.333], ["Po", "3a", 0, 0, 0.5777], ["Po", "3a", 0, 0, 0.7555]], "relaxed_in": "r²SCAN+rVV10", "before_relaxation": {"source": "a guess, made by putting other elements into another crystal's structure, with its cell estimated from like compounds, by learned potentials and a fit to DFT's volumes", "space_group": "R3m", "cell": {"a": 3.654, "c": 23.932}, "sites": [["Nb", "3a", 0, 0, 0], ["H", "3a", 0, 0, 0.3335], ["Po", "3a", 0, 0, 0.5813], ["Po", "3a", 0, 0, 0.7521]]}}, "notes_on_the_results": {"notes": ["Through its 3 H, Nb shares edges with 3 Po, and corners with 6 Nb (Nb–H–Nb 120°) and 3 Po. Through its 3 H, Po1 shares edges with 3 Nb, and corners with 3 Nb and 6 Po (Po–H–Po 78°).", "The strongest bonds, judged by their lengths, form layers, and the shortest contact between those is Po–Po at 4.11 Å.", "The formation energy is relative to bcc Nb, H₂ molecules and simple cubic Po.", "The relaxed crystal is itself among the listed phases, one built by analogy with a form of NbHTe₂.", "No moments survive from a start with parallel spins.", "The band gap is indirect, from the zone-boundary point k = (0.5, 0, 0.5) to a point near k = (0.19, 0.19, 0). The least direct gap lies at a point near k = (0.18, 0.18, 0). Here k is in the reciprocal axes of the conventional cell."]}, "run_times": {"relaxation_and_ground_state": ["The learned potential PET-MAD, first guess at the structure, which DFT may not use (4 atoms): 15 s on 4 vCPUs (AMD EPYC).", "Our DFT code, r²SCAN+rVV10 single point, 3 runs (4 atoms): from 7 s (400 k-points) to 23 s (100 k-points, spin-polarised) on 4 vCPUs (AMD EPYC), summing to 38 s.", "Our DFT code, r²SCAN+rVV10 relaxation, 3 runs (4 atoms): from 31 s (400 k-points, 4 steps) to 3.0 min (242 k-points, 24 steps) on 4 vCPUs (AMD EPYC), summing to 4.2 min.", "Our DFT code, r²SCAN+rVV10 single point with band energies, 4 runs (4 atoms, 338 k-points): from 10 s (bands at 8 k-points) to 18 s (bands at 156 k-points) on 4 vCPUs (AMD EPYC), summing to 51 s.", "Our DFT code, r²SCAN+rVV10+SOC single point with band energies (4 atoms, 196 k-points, bands at 12 k-points): 26 s on 4 vCPUs (AMD EPYC).", "Our DFT code, r²SCAN+rVV10+SOC single point with band energies (4 atoms, 196 k-points, with a search for the band edges over many further k-points): 30 s on 16 vCPUs (AMD EPYC).", "Together these used 33 vCPU-minutes."]}}